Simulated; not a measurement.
{"formula": "Y2MgNiO6", "space_group": "P2_1/c", "property": "orbital make-up of the electronic states", "method": {"name": "r²SCAN+U (U = 2.4 eV on Ni), with Löwdin's projections of the states", "program": "our DFT code", "known_error": "In our tests on eleven compounds of Cr to Ni, VASP's U, which acts on other orbitals than our DFT code's, gave the d states 1 to 9 points more of the valence edge, in one made the lowest empty state another band's, and moved the d states' centre up by up to 0.4 eV and the anion's p down by up to 0.6 in the five where those were compared, while another choice of orbitals often changes a share by 10 to 60% of itself."}, "notes": ["Our DFT code projects the states on free atoms' orbitals, made orthogonal by Löwdin's method, and our own script averages over energy, so counts and shares are approximate.", "A shell's centre is the mean energy of the middle 80% of its filled states, over all its element's atoms, and its marks are the means around their 10% and 90% points. Its count includes its share of the bonds, so a formally empty shell has one too.", "What a shell has below the lowest energy that is counted, as in the 2s bands of N, O and F, is left out, so its count can be short.", "Energies are from the valence-band top, and states are counted down to −12 eV. A shell may have gaps between its marks, so its centre is a mean and needn't be a level. Weight in a distant band can pull a mark far out, and the centre too.", "The U lowers the filled states of the shell that it acts on and raises the empty ones, so these figures depend on its size.", "The shares of the highest filled and the lowest empty state are means over any states that are degenerate with them. Those within 0.3 eV can differ, since a flatter band nearby can outweigh that state.", "The rest of the states lies in shells that aren't named, such as most elements' outer s, or in no orbital, as between the atoms. Most metals' empty p shells aren't projected on, so their neighbours' counts and shares take in part of that weight.", "The d shell of Y is wide enough to take in part of the neighbours' states, so its weight in the filled states can be too high.", "The remaining notes are on the crystal's structure and ground state.", "In a compound of low-spin Fe, Co or Ni without moments, the gap in r²SCAN+U can be too wide as well as too narrow."], "structure": {"cell": {"a": 5.212, "b": 5.481, "c": 9.087, "beta": 124.79}, "sites": [["Y", "4e", 0.2658, 0.0666, 0.7491], ["Mg", "2a", 0, 0, 0], ["Ni", "2d", 0.5, 0, 0.5], ["O", "4e", 0.1627, 0.0312, 0.2606], ["O", "4e", 0.2563, 0.6898, 0.0484], ["O", "4e", 0.3682, 0.212, 0.0531]], "relaxed_in": "r²SCAN+U (U = 2.4 eV on Ni)", "starting_structure": "a calculated one from the Open Quantum Materials Database"}, "values": {"filled_shells": {"Y 4d": {"electrons_per_atom": 1.2, "centre_eV": -2.46, "lower_mark_eV": -4.7, "upper_mark_eV": -0.7}, "Ni 3d": {"electrons_per_atom": 7.9, "centre_eV": -3.56, "lower_mark_eV": -4.9, "upper_mark_eV": -1.0}, "O 2p": {"electrons_per_atom": 5.0, "centre_eV": -1.97, "lower_mark_eV": -4.5, "upper_mark_eV": -0.3}}, "shares_within_0.3_eV_of_the_valence_band_top_percent": {"O 2p": 91, "Ni 3d": 5, "Y 4d": 2, "the rest": 2}, "shares_within_0.3_eV_of_the_conduction_band_bottom_percent": {"Ni 3d": 47, "O 2p": 43, "Y 4d": 3, "the rest": 6}, "shares_of_the_highest_filled_state_percent": {"O 2p": 97, "Y 4d": 1, "the rest": 2}, "shares_of_the_lowest_empty_state_percent": {"Ni 3d": 48, "O 2p": 40, "Y 4d": 4, "the rest": 8}}, "ground_state": {"method": "r²SCAN+U", "program": "our DFT code", "energy_above_hull_meV_per_atom": 13, "magnetic_order": "none"}, "run_times": {"this_property": ["Our DFT code, r²SCAN+U single point with density of states (20 atoms, 100 k-points, 880-point k-mesh for the density of states): 37 s on 16 vCPUs (AMD EPYC)."]}}